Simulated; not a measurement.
{"formula": "Y2Zn2Al", "space_group": "Immm", "property": "relaxed structure and formation energy", "method": {"name": "r²SCAN", "program": "dft", "known_error": "On alloys and other crystals with few anions or none in our tests, it missed measured formation enthalpies by 0.05 eV per atom and volumes by 1.5% on average. Its competing phases and elements may have used any of our builds. Put on one zero, their energies agreed within 0.13 meV per atom in nine of ten, but about one magnetic run in fifty ended in another state."}, "notes": ["A learned potential took the relaxation's first steps, and DFT finished it. No distortion of lower symmetry was looked for, except any that an order of spins or orbitals brings, so the crystal may be unstable against one.", "The hull is built from a list of measured and predicted phases of these elements, in the same method. Most of those were relaxed by a learned potential and then loosely by DFT, which in a few left the potential's cell as it was.", "In our tests the cohesive energies of 22 transition metals missed by 0.4 eV per atom on average, and a compound carries its elements' errors in proportion.", "The states at the Fermi level are averaged over about 0.1 eV.", "The formation energy is relative to hcp Y (ferromagnetic in r²SCAN, unlike the real metal; the moments lower that metal by about 40 meV per Y atom), hcp Zn and fcc Al.", "Our list of phases has no other structure of this formula, so none was compared."], "values": {"formation_energy_eV_per_atom": -0.433, "energy_above_hull_meV_per_atom": 34, "cohesive_energy_eV_per_atom": 3.39, "band_gap_eV": 0.0, "states_at_fermi_level_per_eV_per_atom": 0.77, "unenhanced_sommerfeld_coefficient_mJ_per_K2_per_mol_of_atoms": 1.8, "density_g_per_cm3": 5.21, "volume_Å3_per_atom": 21.4, "magnetic_order": "none", "dimensions_of_bonding": 3, "is_polar": false, "nearest_neighbours_Å": {"Zn–Zn": 2.53, "Zn–Al": 2.6, "Y–Zn": 3.08}, "neighbours": {"Y": "6 Zn (2 at 3.08 and 4 at 3.10 Å), 4 Al (2 at 3.34 and 2 at 3.42 Å) and 4 Y at 3.58 Å", "Zn": "2 Zn at 2.53 and 3.00 Å, 2 Al at 2.60 Å and 6 Y (2 at 3.08 and 4 at 3.10 Å)", "Al": "4 Zn at 2.60 Å and 8 Y (4 at 3.34 and 4 at 3.42 Å) [icosahedron]"}, "lowest_mixture_of_other_formulas": [{"formula": "YZnAl", "space_group": "Pnma", "share_of_atoms": 0.6, "formation_energy_eV_per_atom": -0.52, "structure_is_by_analogy": true}, {"formula": "YZn", "space_group": "Pm-3m", "share_of_atoms": 0.4, "formation_energy_eV_per_atom": -0.386}], "energy_above_that_mixture_meV_per_atom": 34}, "structure": {"cell": {"a": 4.251, "b": 5.531, "c": 9.102}, "sites": [["Y", "4i", 0, 0, 0.2949], ["Zn", "4g", 0, 0.2714, 0], ["Al", "2b", 0, 0.5, 0.5]], "relaxed_in": "r²SCAN", "before_relaxation": {"source": "a calculated one from the Alexandria database", "space_group": "Immm", "cell": {"a": 4.235, "b": 5.663, "c": 9.079}, "sites": [["Y", "4i", 0, 0, 0.2937], ["Zn", "4g", 0, 0.2733, 0], ["Al", "2b", 0, 0.5, 0.5]]}}, "notes_on_the_results": {"notes": ["Weak moments appear on a coarse mesh of k-points, but not on the finest."]}, "run_times": {"relaxation_and_ground_state": ["The learned potential PET-MAD, first guess at the structure, which DFT may not use (5 atoms): 12 s on 4 vCPUs (Intel Xeon).", "r²SCAN single point, 12 runs: from 7 s (5 atoms, 300 k-points, light settings) to 69 s (5 atoms, 864 k-points, spin-polarised) on 4 vCPUs (Intel Xeon), summing to 4.7 min.", "r²SCAN single point, 2 runs (10 atoms, 192 k-points, spin-polarised, light settings): 6 to 11 s each on 16 vCPUs.", "r²SCAN relaxation, 2 runs (5 atoms): 9 s (432 k-points, spin-polarised, 6 steps) and 12 s (864 k-points, 4 steps) on 16 vCPUs.", "r²SCAN single point with band energies (5 atoms, 480 k-points, bands at 313 k-points): 20 s on 4 vCPUs (Intel Xeon).", "Together these used 31 vCPU-minutes."]}}